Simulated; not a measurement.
{"formula": "Na3Cr2PaSe6", "space_group": "C2/m", "property": "plasma frequency and Fermi velocity", "method": {"name": "r²SCAN", "program": "The DFT code and BoltzTraP2 26.3.1", "known_error": "In our tests on 28 metals, its plasma frequencies missed the measured ones by 13% in the median and were mostly too high, most of all in the magnets Fe and FeSn, at 1.7 and 2.6 times the measured."}, "notes": ["BoltzTraP2 interpolated the bands from 4906 irreducible k-points. The sums over the Fermi surface are at 300 K, without spin–orbit coupling. The plasma frequency is Drude's, unscreened. All electrons are taken to have one mean free path λ, which isn't calculated. Correlations that make electrons heavier are left out.", "In reality an actinide's 5f bands are much changed by spin–orbit coupling and by correlation, which are left out, so these figures are only a rough guide wherever those bands reach the Fermi level.", "These are the figures of the magnetic order that is given, and can change much with that order.", "The remaining notes are on the crystal's structure and ground state.", "Few compounds of Pa have been made, so a missing competing phase is likelier than usual.", "A partly filled 5f shell has several states in r²SCAN, and a calculation can end in one that is up to 0.1 eV per atom above the lowest, with another gap and another ranking of the magnetic orders.", "r²SCAN puts the filled 5f levels of protactinium too high and the empty ones too low, which can close a gap, and then makes its magnetic order unreliable.", "Without a U, r²SCAN can turn an insulating sulfide or selenide with moments into a metal, as r²SCAN did GaV₄S₈ in our tests, though most such metals had no gap in HSE06 either.", "r²SCAN can give a metal moments that are too large, or that the real one lacks, and can choose the wrong order.", "r²SCAN puts the magnetic metals Cr, Fe and Co too low in energy beside many of their compounds, so this crystal's energy above the hull may be too high."], "caution": "Some of these results are doubtful; see the notes after them.", "values": {"plasma_frequency_eV": 1.09, "rms_fermi_velocity_1e5_m_per_s": 2.13, "resistivity_times_mean_free_path_1e-16_ohm_m2": 95.0, "lowest_plasma_frequency_eV": 0.35, "highest_plasma_frequency_eV": 1.33, "resistivity_times_mean_free_path_along_best_axis_1e-16_ohm_m2": 64.0, "resistivity_times_mean_free_path_along_worst_axis_1e-16_ohm_m2": 699, "spin_polarisation_of_current_percent": 100}, "structure": {"cell": {"a": 6.778, "b": 11.739, "c": 7.291, "beta": 108.09}, "sites": [["Na", "2a", 0, 0, 0], ["Na", "4g", 0, 0.3362, 0], ["Cr", "4h", 0, 0.167, 0.5], ["Pa", "2d", 0, 0.5, 0.5], ["Se", "4i", 0.2241, 0, 0.718], ["Se", "8j", 0.2471, 0.3258, 0.7184]], "relaxed_in": "r²SCAN", "starting_structure": "a calculated one from the Alexandria database"}, "ground_state": {"method": "r²SCAN", "program": "dft", "energy_above_hull_meV_per_atom": 28, "magnetic_order": "ferromagnetic", "kind_of_order_is_decided_in_this_method": false}, "notes_on_the_results": {"notes": ["The plasma frequency is 1.33 eV at 2° from a, 1.29 along b and 0.35 at 2° from the normal to the ab plane, with a root mean square of 1.09.", "The resistivity times λ is 64.0 × 10⁻¹⁶ Ω m² along a, 68.8 along b and 699 normal to the ab plane, with a harmonic mean of 95.0.", "The mean plasma frequency is 1.09 eV for the majority spin and 0.00 eV for the minority spin, which add in squares. In these sums the two spins have 0.23 and 0.00 states per eV and atom. With one relaxation time, the current's spin polarisation is 100%, in favour of the majority spin.", "In this method it has few carriers, whose number rests on a slight overlap of the bands, so these figures are only rough.", "The remaining notes are on the crystal's structure and ground state.", "The ground state's moments on protactinium are the spins alone, without the orbital moments that spin–orbit coupling brings. The real moments on protactinium, and their order, may be quite different, or they may vanish.", "The magnetic order is undecided, since the lowest states are too close to rank with confidence."]}, "run_times": {"this_property": ["r²SCAN single point with band energies, 16 runs (12 atoms, 480 k-points, spin-polarised): from 43 s (bands at 320 k-points) to 3.6 min (bands at 700 k-points) on 16 vCPUs, summing to 33 min.", "BoltzTraP2, band interpolation and Boltzmann transport, 4 runs (12 atoms, 5 bands): from 2 s (88 irreducible k-points) to 9 s (1,590 irreducible k-points) on 4 vCPUs (AMD EPYC), summing to 16 s.", "BoltzTraP2, band interpolation and Boltzmann transport (12 atoms, 5 bands, 4,906 irreducible k-points): 47 s on 32 vCPUs (AMD EPYC).", "Together these used 9.3 vCPU-hours."]}}